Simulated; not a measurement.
{"formula": "Ba4TiIr2O10", "space_group": "Cmc2_1", "property": "electric field gradients and quadrupole couplings", "method": {"name": "r²SCAN", "program": "dft", "known_error": "These runs use's own PAW data, which differ from the ground state's."}, "notes": ["The gradients are for atoms at rest. Vzz is the tensor's principal value of largest size. A coupling is the size of eQVzz/h, for the isotope's tabulated quadrupole moment Q (Stone, IAEA, INDC(NDS)-0833, 2021). A site's number counts its element's sites in the structure's order.", "Spin–orbit coupling is left out, which can move the gradients at and beside Ir. In our tests it moved some heavy elements' by next to nothing, and Bi's in Bi₂Se₃ by over half."], "caution": "Some of these results are doubtful; see the notes after them.", "values": {"sites": {"Ba1": {"Vzz_1e21_V_per_m2": 7.79, "asymmetry": 0.69, "isotope": "137Ba", "quadrupole_coupling_size_MHz": 44.5, "highest_NQR_line_MHz": 23.9}, "Ba2": {"Vzz_1e21_V_per_m2": -5.65, "asymmetry": 0.86, "isotope": "137Ba", "quadrupole_coupling_size_MHz": 32.2, "highest_NQR_line_MHz": 18.0}, "Ba3": {"Vzz_1e21_V_per_m2": 6.6, "asymmetry": 0.75, "isotope": "137Ba", "quadrupole_coupling_size_MHz": 37.7, "highest_NQR_line_MHz": 20.5}, "Ba4": {"Vzz_1e21_V_per_m2": 7.12, "asymmetry": 0.51, "isotope": "137Ba", "quadrupole_coupling_size_MHz": 40.6, "highest_NQR_line_MHz": 21.2}, "Ti": {"Vzz_1e21_V_per_m2": 0.9, "asymmetry": 0.16, "isotope": "49Ti", "quadrupole_coupling_size_MHz": 5.39, "highest_NQR_line_MHz": 1.15}, "Ir1": {"Vzz_1e21_V_per_m2": 39.0, "asymmetry": 0.57, "Vzz_axis": "at 56° to its shortest bond (to O)", "isotope": "191Ir", "quadrupole_coupling_size_MHz": 769, "highest_NQR_line_MHz": 405}, "Ir2": {"Vzz_1e21_V_per_m2": 36.1, "asymmetry": 0.34, "Vzz_axis": "at 51° to its shortest bond (to O)", "isotope": "191Ir", "quadrupole_coupling_size_MHz": 713, "highest_NQR_line_MHz": 363}, "O1": {"Vzz_1e21_V_per_m2": 9.61, "asymmetry": 0.76, "isotope": "17O", "quadrupole_coupling_size_MHz": 5.95, "highest_NQR_line_MHz": 1.64}, "O2": {"Vzz_1e21_V_per_m2": 9.82, "asymmetry": 0.58, "isotope": "17O", "quadrupole_coupling_size_MHz": 6.08, "highest_NQR_line_MHz": 1.72}, "O3": {"Vzz_1e21_V_per_m2": -11.0, "asymmetry": 0.1, "isotope": "17O", "quadrupole_coupling_size_MHz": 6.79, "highest_NQR_line_MHz": 2.03}, "O4": {"Vzz_1e21_V_per_m2": -1.78, "asymmetry": 0.17, "isotope": "17O", "quadrupole_coupling_size_MHz": 1.1, "highest_NQR_line_MHz": 0.329}, "O5": {"Vzz_1e21_V_per_m2": 9.08, "asymmetry": 0.72, "isotope": "17O", "quadrupole_coupling_size_MHz": 5.62, "highest_NQR_line_MHz": 1.56}, "O6": {"Vzz_1e21_V_per_m2": -12.0, "asymmetry": 0.03, "isotope": "17O", "quadrupole_coupling_size_MHz": 7.41, "highest_NQR_line_MHz": 2.22}, "O7": {"Vzz_1e21_V_per_m2": 8.34, "asymmetry": 0.34, "isotope": "17O", "quadrupole_coupling_size_MHz": 5.16, "highest_NQR_line_MHz": 1.52}}}, "structure": {"cell": {"a": 5.8, "b": 13.322, "c": 13.097}, "sites": [["Ba", "4a", 0, 0.0108, 0], ["Ba", "4a", 0, 0.214, 0.2473], ["Ba", "4a", 0, 0.281, 0.5255], ["Ba", "4a", 0, 0.4878, 0.779], ["Ti", "4a", 0, 0.386, 0.0444], ["Ir", "4a", 0, 0.1274, 0.7404], ["Ir", "4a", 0, 0.2455, 0.8856], ["O", "4a", 0, 0.0185, 0.2316], ["O", "4a", 0, 0.2137, 0.0343], ["O", "4a", 0, 0.2849, 0.7338], ["O", "4a", 0, 0.4802, 0.5352], ["O", "8b", 0.2209, 0.3554, 0.9232], ["O", "8b", 0.2362, 0.1347, 0.8551], ["O", "8b", 0.248, 0.3716, 0.1357]], "relaxed_in": "r²SCAN", "starting_structure": "a guess, made by putting other elements into another crystal's structure, and relaxing or resizing it with learned potentials"}, "ground_state": {"method": "r²SCAN", "program": "dft", "energy_above_hull_meV_per_atom": 0, "magnetic_order": "none"}, "notes_on_the_results": {"notes": ["By Löwdin's projections in the DFT code, Ir1's d orbitals hold 7.03 electrons, and dxy + dx²−y² − (dxz + dyz)/2 − dz² is +0.50, with z along the axis of Vzz; Ir2's d orbitals hold 7.10 electrons, and dxy + dx²−y² − (dxz + dyz)/2 − dz² is +0.59, with z along the axis of Vzz. These counts move charge from anions to cations, so they compare only between sites with like neighbours, and to about 0.03 electron. A positive imbalance makes Vzz more positive, but uneven p orbitals, which aren't counted, often outweigh it.", "The gradient at Ir1 and Ir2 is less sure than the known error says.", "Where the asymmetry is near 1, Vzz's sign and axis say little.", "The remaining notes are on the crystal's structure and ground state.", "In our tests on compounds of Rh, Ir, Pd, Pt or Au with oxygen or a halogen, so narrow a gap in r²SCAN was typically 45 to 65% narrower than HSE06's, which may itself be too wide."]}, "run_times": {"this_property": ["r²SCAN single point with electric field gradients (34 atoms, 80 k-points): 1.9 min on 4 vCPUs (Intel Xeon).", "r²SCAN single point (34 atoms, 80 k-points): 37 s on 16 vCPUs (AMD EPYC).", "Together these used 18 vCPU-minutes."]}}